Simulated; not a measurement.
{"formula": "GaTa4Te4S4", "space_group": "F-43m", "property": "electron–phonon coupling and superconductivity", "method": {"name": "An attempt at harmonic phonons and their coupling to the electrons by linear response in r²SCAN, without spin–orbit coupling", "program": "dft", "known_error": "In our tests, several metals that have been made had an imaginary phonon in PBEsol, and of the 48 that didn't, three had one in r²SCAN."}, "notes": ["The run wasn't on the structure given, but on the one to which it relaxes again in r²SCAN without dispersion forces or moments."], "caution": "The crystal's structure or ground state is in some doubt; see the notes after the results.", "structure": {"cell": {"a": 10.831}, "sites": [["Ga", "4a", 0, 0, 0], ["Ta", "16e", 0.4035, 0.4035, 0.4035], ["Te", "16e", 0.1357, 0.1357, 0.1357], ["S", "16e", 0.6236, 0.6236, 0.6236]], "relaxed_in": "r²SCAN+rVV10", "starting_structure": "a calculated one, made by putting other elements into a structure from the Materials Project or the Crystallography Open Database and relaxing it with the learned potential PET-OMat"}, "values": {"electron_phonon_coupling_lambda": null, "superconducting_temperature_K": null}, "ground_state": {"method": "r²SCAN+rVV10", "program": "dft", "energy_above_hull_meV_per_atom": 38, "magnetic_order": "ferromagnetic", "kind_of_order_is_decided_in_this_method": false}, "notes_on_the_results": {"notes": ["No value is given. The ground state has moments, which a run in PBEsol didn't keep, and this calculation is of the crystal without them.", "In r²SCAN it has an imaginary harmonic phonon, of 13.8i meV at q = (1, 0, 0) in the reciprocal axes of the cell that is given. The crystal may distort, or be held by its atoms' own motion, or the functional may be wrong. Over the two modes of that frequency, S has 53% of the atoms' mean square displacement and Ta 44%. Of the mean square motion between S and its nearest neighbours (Ta), 3% is along the bonds and the rest across them.", "The remaining notes are on the crystal's structure and ground state.", "The magnetic order is undecided, since the lowest states are too close to rank with confidence. DFT often gives a metal weak moments that the real one lacks, so this one's may not be real.", "The ground state's Fermi level lies about 0.2 eV above a gap of about 0.6 eV, with 1 electron between them for every 13 atoms.", "Spin–orbit coupling takes the ground state's density of states at the Fermi level from 0.78 to 0.52 per eV per atom. So large a change may come from a sharp peak, and is then unreliable."]}, "run_times": {"this_property": ["r²SCAN single point, 2 runs (13 atoms): 5 s (3×3×3 k-mesh) and 32 s (7×7×7 k-mesh) on 4 vCPUs.", "r²SCAN relaxation (13 atoms, 5×5×5 k-mesh, 6 steps): 32 s on 4 vCPUs (Intel Xeon).", "r²SCAN DFPT electron–phonon coupling with its ground state, Boltzmann resistivity and Eliashberg equations, stopped early after an imaginary phonon (13 atoms, 4×4×4 k-mesh, 2×2×2 q-mesh): 3.2 min on 16 vCPUs (Intel Xeon).", "Together these used 56 vCPU-minutes."]}}